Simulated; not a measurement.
{"fragment": "O2", "formula": "O2", "covered_by": "dmpd*, 2 in the cell, or 1.3 a nm²", "abbreviations": {"dmpd": "2,4-dimethylpentadienyl, C7H11"}, "face": "Ru(0001)", "about": "Part of a network of reactions for the thermal atomic layer deposition of Ru on itself. The slab was cut from the crystal at rev-vdW-DF2's lattice (a = 2.711, c = 4.276 Å), and is 6.4 Å thick, with its lowest 50% of atoms held. In rev-vdW-DF2's tests of this slab with Cl, CO and an adatom, a finer k-mesh than the energies' moved an energy of adsorption by up to 0.01 eV (0.5%), a wider cell (where the site was the same) by 0.01 eV (0.6%), and more held layers by 0.07 eV (3.3%), where the percentages are of those energies' mean size.", "method": "Plane-wave PAW DFT in our DFT code. rev-vdW-DF2 made the structures and vibrations, from starts that learned potentials proposed, and r²SCAN+rVV10, optB88-vdW and RPBE are single points on those structures. optB88-vdW is close kin to rev-vdW-DF2, so their agreement shows little. RPBE has no dispersion, so it binds large fragments too weakly, to the slab and to each other. A star marks what is adsorbed. Energies are electronic, with no zero-point energy unless they say so. PET-MAD ran with D3 dispersion. The slab is Ru100, with its lowest 50 atoms held, in a cell of 1.59 nm² by 25 Å, with a dipole correction. Its k-mesh is 2×2 shifted for structures and 3×3 shifted for energies, which are extrapolated from a Gaussian smearing of 0.2 eV. Each energy had a search for lower electronic states. rev-vdW-DF2's also tested for a magnet, and the other methods have spin only where it found one. In a bond or a structure the slab's atoms are marked (s) and the layer's (l), and z is from the slab's highest atom under the layer alone. Atoms count as bonded within 1.22 times the sum of their covalent radii plus 0.1 Å, and hollows of different stacking aren't told apart. Wavenumbers are with the slab held still, so by the reduced mass the stretch of a bond to one of its atoms is too low, by up to about half where that atom is much the lighter. The layer is held still too, so the stretch of a heavy atom's bond to one of its light atoms can be several times too low. The layer's copies are spectators, and whatever the equation names is added to them. Every structure has that same count, which stay whole on the slab but are arranged anew, and its energy is taken against the layer alone, as its own search arranged it, which needn't be the lowest way. What is added can squeeze the spectators into the rest of a small cell, which can cost more than on a wide face at this coverage. Only a metal atom that is added, bare or in a complex, may bond to spectators, and not if one of its ligands is their like. Any other bond to one counts as another species, and so as another step. Whether such a layer would form, or last at a process's temperature, isn't tested here.", "the_layer_alone_in_rev-vdW-DF2": {"copies_by_their_bonds": {"C to 1 Ru (×3); C to 3 Ru (×2); H to 1 Ru": 2}}, "known_errors": ["Against 9 binding energies of H, O and small molecules on Ru, Rh and Ir, derived from measurements, the mean absolute error was 0.33 eV (29% of the mean size) in rev-vdW-DF2, 0.49 (43%) in r²SCAN+rVV10, 0.33 (29%) in optB88-vdW and 0.29 (25%) in RPBE. In rev-vdW-DF2, all of them were too strong. RPBE's error is mostly that of NH₃ and two alkanes, which it binds too weakly or not at all. In rev-vdW-DF2, 7 differences between them of over 0.2 eV (0.61 on average) were 25% off, and 100% had the right sign. So rev-vdW-DF2 missed our pass mark (0.2 eV and 25%, with differences under 50% off and 85% right in sign). Trends between faces are barely tested. No measured case had a halogen, a precursor or a large ligand, or was on Mo or a compound.", "That check is of clean faces. Among spectators only two values were checked, water's binding among O on Ru and CO's barrier to burning among O on Rh (with 0.44 of a layer, against the measured 0.5), and the mean absolute error was 0.18 eV (20% of the mean size) in rev-vdW-DF2, 0.33 (37%) in r²SCAN+rVV10, 0.18 (21%) in optB88-vdW and 0.27 (30%) in RPBE. These are too few for a pass.", "A lower arrangement may exist. A fragment that is no step's reactant has seldom had such a start.", "Of 161 random states and tops on covered faces, a search twice as long from another seed found one lower by over 0.1 eV for 29 (18%), by 1.12 eV at most, and only a higher one for 25. It found one for 1 of the 2 that had none.", "In 14 random cases with no spin in the narrower cells, VASP's r²SCAN+rVV10 gave the saddles' heights over their two ends within 0.008 eV of this program's on average (1.0% of their mean size), and 0.04 eV at worst."], "search": "The learned potential PET-MAD relaxed 56 starts, and then 32 changes to the lowest. The starts brought the free molecule down onto the layer or into a hole in it, or took its poses from the clean face, so a lower form may lie behind a barrier. Some were set aside, as it broke up (2 starts). Another learned potential relaxed the lowest again. DFT relaxed 5 of the proposed structures.", "reaction": "O2(g) → O2*", "its_energy_eV": {"covered": {"rev-vdW-DF2": -0.25, "r²SCAN+rVV10": -0.18, "optB88-vdW": -0.3, "RPBE": -0.04, "range": "0.26 eV, 135% of their mean size (0.12 eV without RPBE)", "signs": "agree"}, "clean": {"rev-vdW-DF2": -1.0, "r²SCAN+rVV10": -0.82, "optB88-vdW": -1.02, "RPBE": -0.36}}, "in_rev-vdW-DF2": {"bonded": "it lies clear of the slab", "bonded_on_the_clean_face": "O to 3 Ru", "bonds_to_the_slab_Å": "none, and the nearest contact is 4.40 Å", "own_bonds_Å": {"O1–O2": 1.25}, "bader_charge_e": -0.22, "bader_charges_e": {"O1": -0.11, "O2": -0.11}, "work_function_eV": {"the_layer_alone": 3.85, "with_it": 4.25}, "moment_of_the_cell_μB": 1.73, "wavenumbers_cm-1": "6 22 40 70 84 1342", "to_the_nearest_spectators_Å": ["O2–H(l) 2.53", "O1–C(l) 3.10"], "structure_Å": "O1 0.00 0.00 4.28; O2 0.47 -1.15 4.24; H(l) 0.39 -2.01 1.86; C(l) 0.63 1.43 1.60"}, "notes": ["Some of the clean face's values are from a cell of another width.", "O2* is bound differently on the clean face (O to 3 Ru), so the two faces' values are of unlike states."], "doubts": ["Some of these results are doubtful; see the notes after them."], "notes_on_the_results": {"doubts": ["In rev-vdW-DF2 4 of 5 starts of O2* didn't stay as they were. The lowest of those became 2 O*, 5.19 eV below the given state, which may be short-lived.", "In rev-vdW-DF2 3 of 4 starts of O2* on the clean face didn't stay as they were. The lowest of those became 2 O*, 4.64 eV below the given state, which may be short-lived.", "On PET-MAD 13 of 40 starts of O2* on the clean face broke up, so it may split as it lands. Its state is only the lowest that stayed whole."]}, "run_times": ["a search for a fragment's layers with the learned potential PET-MAD (244 atoms): 5,777 s on 16 vCPUs (AMD EPYC).", "anneals by molecular dynamics, and relaxations with a learned potential, and not DFT (136 atoms): 109 s on one shared H100.", "relaxations with a learned potential, and not DFT, 2 runs (136 to 138 atoms): 1 to 2 s each on one shared H100.", "rev-vdW-DF2 relaxation of a slab in our DFT code, 9 runs (136 to 138 atoms): 282 to 5,272 s each on 16 vCPUs (AMD EPYC, Intel Xeon).", "rev-vdW-DF2 single point on a slab in our DFT code, with a search for lower electronic states, 3 runs (136 atoms): 92 to 1,024 s each on 16 vCPUs (AMD EPYC).", "a search for a fragment's poses with the learned potential PET-MAD (102 atoms): 189 s on 16 vCPUs (AMD EPYC).", "a search for a fragment's poses among spectators with the learned potential PET-MAD (138 atoms): 434 s on 16 vCPUs (AMD EPYC).", "r²SCAN+rVV10 single point on a slab in our DFT code, with a search for lower electronic states (136 atoms): 489 s on 16 vCPUs (AMD EPYC).", "optB88-vdW single point on a slab in our DFT code, with a search for lower electronic states (136 atoms): 145 s on 16 vCPUs (AMD EPYC).", "RPBE single point on a slab in our DFT code, with a search for lower electronic states (136 atoms): 117 s on 16 vCPUs (AMD EPYC).", "rev-vdW-DF2 single point on a slab in our DFT code, with a search for lower electronic states (138 atoms): 1,568 s on 32 vCPUs (Intel Xeon).", "rev-vdW-DF2 force constants of an adsorbate by finite differences in our DFT code (138 atoms): 1,001 s on 16 vCPUs (AMD EPYC).", "r²SCAN+rVV10 single point on a slab in our DFT code, with a search for lower electronic states (138 atoms): 694 s on 32 vCPUs (AMD EPYC).", "optB88-vdW single point on a slab in our DFT code, with a search for lower electronic states (138 atoms): 472 s on 32 vCPUs (AMD EPYC).", "RPBE single point on a slab in our DFT code, with a search for lower electronic states (138 atoms): 422 s on 32 vCPUs (AMD EPYC)."]}